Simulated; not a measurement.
{"fragment": "CHOH", "formula": "CH2O", "covered_by": "acac*, 3 in the cell, or 1.9 a nm²", "abbreviations": {"acac": "acetylacetonate, C5H7O2"}, "face": "Ir(111)", "about": "Part of a network of reactions for the thermal atomic layer deposition of Ir on itself. The slab was cut from the crystal at rev-vdW-DF2's lattice (a = 3.859 Å), and is 11.1 Å thick, with its lowest 67% of atoms held. In rev-vdW-DF2's tests of this slab with Cl, CO and an adatom, a finer k-mesh than the energies' moved an energy of adsorption by up to 0.02 eV (1.0%), a wider cell (where the site was the same) by 0.05 eV (2.3%), and more held layers by 0.06 eV (2.9%), where the percentages are of those energies' mean size.", "method": "Plane-wave PAW DFT in our DFT code. rev-vdW-DF2 made the structures and vibrations, from starts that learned potentials proposed, and r²SCAN+rVV10, optB88-vdW and RPBE are single points on those structures. optB88-vdW is close kin to rev-vdW-DF2, so their agreement shows little. RPBE has no dispersion, so it binds large fragments too weakly, to the slab and to each other. A star marks what is adsorbed. Energies are electronic, with no zero-point energy unless they say so. PET-MAD ran with D3 dispersion. The slab is Ir150, with its lowest 100 atoms held, in a cell of 1.61 nm² by 30 Å, with a dipole correction. Its k-mesh is 2×2 shifted for structures and 3×3 shifted for energies, which are extrapolated from a Gaussian smearing of 0.2 eV. Each energy had a search for lower electronic states. rev-vdW-DF2's also tested for a magnet, and the other methods have spin only where it found one. In a bond or a structure the slab's atoms are marked (s) and the layer's (l), and z is from the slab's highest atom under the layer alone. Atoms count as bonded within 1.22 times the sum of their covalent radii plus 0.1 Å, and hollows of different stacking aren't told apart. Wavenumbers are with the slab held still, so by the reduced mass the stretch of a bond to one of its atoms is too low, by up to about half where that atom is much the lighter. The layer is held still too, so the stretch of a heavy atom's bond to one of its light atoms can be several times too low. The layer's copies are spectators, and whatever the equation names is added to them. Every structure has that same count, which stay whole on the slab but are arranged anew, and its energy is taken against the layer alone, as its own search arranged it, which needn't be the lowest way. What is added can squeeze the spectators into the rest of a small cell, which can cost more than on a wide face at this coverage. Only a metal atom that is added, bare or in a complex, may bond to spectators, and not if one of its ligands is their like. Any other bond to one counts as another species, and so as another step. Whether such a layer would form, or last at a process's temperature, isn't tested here.", "the_layer_alone_in_rev-vdW-DF2": {"copies_by_their_bonds": {"C to 1 Ir (×2); O to 1 Ir (×2)": 3}}, "known_errors": ["Against 9 binding energies of H, O and small molecules on Ru, Rh and Ir, derived from measurements, the mean absolute error was 0.33 eV (29% of the mean size) in rev-vdW-DF2, 0.49 (43%) in r²SCAN+rVV10, 0.33 (29%) in optB88-vdW and 0.29 (25%) in RPBE. In rev-vdW-DF2, all of them were too strong. RPBE's error is mostly that of NH₃ and two alkanes, which it binds too weakly or not at all. In rev-vdW-DF2, 7 differences between them of over 0.2 eV (0.61 on average) were 25% off, and 100% had the right sign. So rev-vdW-DF2 missed our pass mark (0.2 eV and 25%, with differences under 50% off and 85% right in sign). Trends between faces are barely tested. No measured case had a halogen, a precursor or a large ligand, or was on Mo or a compound.", "That check is of clean faces. Among spectators only two values were checked, water's binding among O on Ru and CO's barrier to burning among O on Rh (with 0.44 of a layer, against the measured 0.5), and the mean absolute error was 0.18 eV (20% of the mean size) in rev-vdW-DF2, 0.33 (37%) in r²SCAN+rVV10, 0.18 (21%) in optB88-vdW and 0.27 (30%) in RPBE. These are too few for a pass.", "A lower arrangement may exist. A fragment that is no step's reactant has seldom had such a start.", "Of 161 random states and tops on covered faces, a search twice as long from another seed found one lower by over 0.1 eV for 29 (18%), by 1.12 eV at most, and only a higher one for 25. It found one for 1 of the 2 that had none.", "In 14 random cases with no spin in the narrower cells, VASP's r²SCAN+rVV10 gave the saddles' heights over their two ends within 0.008 eV of this program's on average (1.0% of their mean size), and 0.04 eV at worst."], "search": "The learned potential PET-MAD relaxed 73 starts, and then 32 changes to the lowest. Some were set aside, as it broke up (4 starts); it bonded to a spectator (3 starts). Another learned potential relaxed the lowest again. DFT relaxed 4 of the proposed structures.", "reaction": "CH4(g) + H2O(g) → CHOH* + 2 H2(g)", "its_energy_eV": {"covered": {"rev-vdW-DF2": 0.9, "r²SCAN+rVV10": 0.9, "optB88-vdW": 0.93, "RPBE": 1.79, "range": "0.89 eV, 79% of their mean size (0.03 eV without RPBE)", "signs": "agree"}, "clean": {"rev-vdW-DF2": 0.93, "r²SCAN+rVV10": 0.97, "optB88-vdW": 0.92, "RPBE": 1.55}}, "rise_from_the_clean_face_eV": {"rev-vdW-DF2": -0.03, "r²SCAN+rVV10": -0.07, "optB88-vdW": 0.02, "RPBE": 0.24, "range": "0.31 eV, of values near zero (0.09 eV without RPBE)", "signs": "differ, but only by RPBE's"}, "in_rev-vdW-DF2": {"bonded": "C to 2 Ir; O to 1 Ir", "bonded_on_the_clean_face": "C to 1 Ir", "bonds_to_the_slab_Å": {"C1–Ir(s)": [2.05, 2.06], "O3–Ir(s)": [2.24]}, "own_bonds_Å": {"C1–H2": 1.1, "C1–O3": 1.45, "O3–H4": 1.02}, "bader_charge_e": -0.19, "bader_charges_e": {"C1": 0.16, "H2": 0.05, "O3": -1.02, "H4": 0.61}, "work_function_eV": {"the_layer_alone": 4.07, "with_it": 4.0}, "wavenumbers_cm-1": "211 253 349 442 603 737 848 982 1188 1310 2862 2958", "to_the_nearest_spectators_Å": ["H4–O(l) 1.69", "O3–H(l) 3.99", "H2–H(l) 4.14"], "structure_Å": "C1 0.00 0.00 1.52; H2 0.61 -0.33 2.38; O3 -1.25 0.57 2.00; H4 -1.84 -0.23 2.20; Ir(s) -0.36 -1.27 -0.06; Ir(s) 0.91 1.08 0.03; Ir(s) -1.86 1.12 -0.08; O(l) -2.80 -1.60 1.92; H(l) -1.71 4.42 2.92; H(l) 3.74 2.04 3.68"}, "notes": ["Some of the clean face's values are from a cell of another width."], "run_times": ["a search for a fragment's layers with the learned potential PET-MAD (276 atoms): 7,503 s on 16 vCPUs (AMD EPYC).", "anneals by molecular dynamics, and relaxations with a learned potential, and not DFT (192 atoms): 112 s on one shared H100.", "relaxations with a learned potential, and not DFT, 2 runs (192 to 196 atoms): 3 s each on one shared H100.", "rev-vdW-DF2 relaxation of a slab in our DFT code, 8 runs (192 to 196 atoms): 469 to 1,089 s each on 16 vCPUs (AMD EPYC, Intel Xeon).", "a run of our DFT code that needed more memory, 4 runs (192 to 196 atoms): 279 to 340 s each on 16 vCPUs (AMD EPYC).", "rev-vdW-DF2 single point on a slab in our DFT code, with a search for lower electronic states, 4 runs (192 to 196 atoms): 755 to 1,270 s each on 32 vCPUs (AMD EPYC, Intel Xeon).", "a search for a fragment's poses with the learned potential PET-MAD (154 atoms): 372 s on 16 vCPUs (Intel Xeon).", "a search for a fragment's poses among spectators with the learned potential PET-MAD (196 atoms): 1,005 s on 16 vCPUs (Intel Xeon).", "r²SCAN+rVV10 single point on a slab in our DFT code, with a search for lower electronic states, 2 runs (192 to 196 atoms): 957 to 1,004 s each on 16 vCPUs (AMD EPYC, Intel Xeon).", "optB88-vdW single point on a slab in our DFT code, with a search for lower electronic states, 2 runs (192 to 196 atoms): 220 to 366 s each on 16 vCPUs (AMD EPYC).", "RPBE single point on a slab in our DFT code, with a search for lower electronic states, 2 runs (192 to 196 atoms): 251 to 283 s each on 16 vCPUs (AMD EPYC).", "rev-vdW-DF2 single point on a slab in our DFT code, with a search for lower electronic states (192 atoms): 160 s on 16 vCPUs (AMD EPYC).", "rev-vdW-DF2 force constants of an adsorbate by finite differences in our DFT code (196 atoms): 1,146 s on 16 vCPUs (AMD EPYC)."]}